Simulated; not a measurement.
{"formula": "PbCu(SO4)(OH)2", "space_group": "P2_1/m", "property": "effective masses", "method": {"name": "r²SCAN+rVV10 without spin–orbit coupling or phonons, as the bare bands' conductivity masses, averaged over each edge's carriers at 300 K", "program": "The DFT code and BoltzTraP2 26.3.1", "known_error": "We have no test on magnets, whose masses depend strongly on the functional."}, "notes": ["A carrier's mass is the harmonic mean over directions.", "The distance to the next band is the least at one k-point, among the states within 0.1 eV of the edge.", "A density-of-states mass is that of one band with both spins which would hold as many carriers.", "The moments are held in their order, which a real crystal may have lost at 300 K. Another order, even of nearly the same energy, can halve or double a heavy mass.", "Values are capped at 50 mₑ. A heavier mass is only rough, and the interpolation's noise can make it far too light.", "Coordinates of k are in the reciprocal axes of the conventional cell.", "The remaining notes are on the crystal's structure and ground state.", "r²SCAN binds monovalent Cu in oxides too weakly against divalent Cu and the metal, by about 0.1 eV for each Cu atom in our test against measurement. So it makes Cu₂O unstable against CuO and Cu, though the real one is stable.", "A non-collinear magnetic order, of which none was calculated, may be lower.", "Without a U, the gap in r²SCAN+rVV10 of a compound with moments on an open d shell can be several times too narrow.", "r²SCAN+rVV10 can choose the wrong magnetic order, or give one to a crystal that really has none."], "caution": "Some of these results are doubtful; see the notes after them.", "structure": {"cell": {"a": 4.628, "b": 5.59, "c": 9.799, "beta": 105.2}, "sites": [["Pb", "2e", 0.0129, 0.25, 0.3434], ["Cu", "2a", 0, 0, 0], ["H", "2e", 0.2464, 0.25, 0.8635], ["H", "2e", 0.6042, 0.25, 0.0555], ["S", "2e", 0.5418, 0.25, 0.6681], ["O", "2e", 0.2191, 0.25, 0.6667], ["O", "2e", 0.2548, 0.25, 0.9639], ["O", "2e", 0.5743, 0.25, 0.5229], ["O", "2e", 0.8268, 0.25, 0.095], ["O", "4f", 0.3179, 0.5325, 0.2534]], "relaxed_in": "r²SCAN+rVV10", "starting_structure": "a measured one from the Crystallography Open Database"}, "values": {"electron_mass_mₑ": 3.0, "electron_masses_by_direction_mₑ": {"along b": 1.4, "at 2° from a": 3.8, "at 2° from the normal to the ab plane": 19}, "electron_density_of_states_mass_mₑ": 3.3, "effective_density_of_conduction_states_at_300_K_per_cm3": 1.5e+20, "conduction_bottom_at": "zone-boundary point k = (0.5, 0.5, 0)", "distance_to_the_next_conduction_band_of_its_spin_eV": 0.0, "distance_to_the_conduction_bottom_of_the_other_spin_eV": 1.79, "hole_mass_mₑ": 2.6, "hole_masses_by_direction_mₑ": {"along b": 1.0, "along a": 6.8, "normal to the ab plane": "over 50"}, "hole_density_of_states_mass_mₑ": 3.2, "effective_density_of_valence_states_at_300_K_per_cm3": 1.4e+20, "valence_top_at": "zone-boundary point k = (0, 0, 0.5)", "distance_to_the_next_valence_band_of_its_spin_eV": 0.38, "distance_to_the_valence_top_of_the_other_spin_eV": 0.59}, "ground_state": {"method": "r²SCAN+rVV10", "program": "dft", "energy_above_hull_meV_per_atom": 10, "magnetic_order": "ferromagnetic", "kind_of_order_is_decided_in_this_method": false}, "notes_on_the_results": {"notes": ["Two bands of one spin meet at the conduction bottom.", "Holes, whose edge lies at the zone-boundary point k = (0, 0, 0.5): 1.01 mₑ along b, 6.81 along a and 9000 normal to the ab plane, with a harmonic mean of 2.65. Their density-of-states mass, that of one band with both spins which would hold as many carriers as all their valleys do, is 3.17 mₑ. At the edge's own wavevector, the next band of its spin lies 0.46 eV lower. Among the states within 0.1 eV of the edge, that vertical distance falls to about 0.38 eV. The other spin's edge lies about 0.59 eV lower.", "The gap of these bands, 1.43 eV, is well under HSE06's, 3.85, but HSE06 can overstate the gaps of such compounds, so either may be the nearer.", "The remaining notes are on the crystal's structure and ground state.", "The magnetic order is undecided, since the lowest states are too close to rank with confidence.", "The gap depends on the order: in r²SCAN+rVV10 and on the same k-points, another state, with opposed spins and no net moment, has a gap that is 0.50 eV wider."]}, "run_times": {"this_property": ["r²SCAN+rVV10 single point with band energies, 5 runs (22 atoms, 168 k-points, spin-polarised): from 25 s (bands at 67 k-points) to 49 s (bands at 320 k-points) on 16 vCPUs (AMD EPYC), summing to 3.4 min.", "BoltzTraP2, band interpolation and Boltzmann transport (22 atoms, 4 bands, 570 irreducible k-points): 4 s on 4 vCPUs (AMD EPYC).", "Together these used 55 vCPU-minutes."]}}